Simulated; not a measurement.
{"formula": "Rb2AmP4O12", "space_group": "I-4", "property": "band gap", "method": {"name": "HSE06, without phonons or spin–orbit coupling", "program": "our DFT code", "known_error": "We have no test on such magnets, and in our tests on four magnetic dioxides of actinides HSE06 missed the measured gap by 0.3 eV on average."}, "notes": ["With americium this gap may depend on the code: in our one test, of its diiodide, VASP's was 0.4 eV narrower than our DFT code's.", "HSE06 with spin–orbit coupling isn't set up here for magnets.", "Spin–orbit coupling, which is left out, splits a partly filled f shell, and may change this gap markedly.", "The remaining notes are on the crystal's structure and ground state.", "Nearly all the compounds of Am from which the hull is built are copies of like elements' compounds, so a missing competing phase is likelier than usual.", "A partly filled 5f shell has several states in r²SCAN, and a calculation can end in one that is up to 0.1 eV per atom above the lowest, with another gap and another ranking of the magnetic orders. In our tests against measurement, r²SCAN bound trivalent americium too weakly, by about 0.8 eV for each Am atom, and tetravalent by 0.4. So it can make americium divalent where it really isn't.", "The ground state's moments on americium are the spins alone, without the orbital moments that spin–orbit coupling brings. In trivalent americium, the usual kind, the orbital moment cancels the spin, so americium may really have no moment.", "r²SCAN puts the filled 5f levels of americium too high and the empty ones too low, so the real gap may be much wider than r²SCAN's, as it was by 1.5 to 2 eV in our tests of three dioxides.", "The ground state's two gaps alone don't show whether spin–orbit coupling has inverted the bands.", "r²SCAN can choose the wrong magnetic order, or give one to a crystal that really has none."], "caution": "The crystal's structure or ground state is in some doubt; see the notes after the results.", "values": {"band_gap_eV": 2.05, "gap_type": "direct", "valence_top_at": "Γ", "conduction_bottom_at": "Γ", "least_direct_gap_eV": 2.05, "band_gap_with_spin_orbit_eV": null}, "structure": {"cell": {"a": 7.591, "c": 10.359}, "sites": [["Rb", "4e", 0, 0, 0.1729], ["Am", "2c", 0, 0.5, 0.25], ["P", "8g", 0.157, 0.2142, 0.5311], ["O", "8g", 0.0501, 0.8093, 0.5652], ["O", "8g", 0.1224, 0.6863, 0.0444], ["O", "8g", 0.1859, 0.7498, 0.3439]], "relaxed_in": "r²SCAN", "starting_structure": "a guess, made by putting other elements into another crystal's structure, with its cell estimated from like compounds, by learned potentials and a fit to DFT's volumes"}, "ground_state": {"method": "r²SCAN", "program": "our DFT code", "energy_above_hull_meV_per_atom": 42, "band_gap_eV": 0.7, "band_gap_with_spin_orbit_eV": 0.15, "magnetic_order": "ferromagnetic", "kind_of_order_is_decided_in_this_method": false}, "notes_on_the_results": {"notes": ["Both edges belong to the majority spin.", "The remaining notes are on the crystal's structure and ground state.", "The magnetic order is undecided, since the lowest states are too close to rank with confidence. The spins lie 7.5 Å or more apart and hardly couple, so they would be paramagnetic at all but the lowest temperatures.", "The gap depends on the order: in r²SCAN and on the same k-points, another state, with opposed spins and no net moment, has a gap that is 0.06 eV wider."]}, "run_times": {"this_property": ["Our DFT code, HSE06 single point with band energies (19 atoms, 3×3×3 k-mesh, bands at 4 k-points, spin-polarised): 89 s on 16 vCPUs (AMD EPYC).", "Our DFT code, PBEsol+U single point (19 atoms, 2×2×2 k-mesh, spin-polarised): 10 s on 4 vCPUs (Intel Xeon).", "Our DFT code, HSE06 single point (19 atoms, 3×3×3 k-mesh, spin-polarised): 2.4 min on 16 vCPUs (Intel Xeon).", "Together these used 63 vCPU-minutes."]}}